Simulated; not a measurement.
{"material": "amorphous Ga₁₆Se₈₄", "nominal_atomic_percent": {"Ga": 16.0, "Se": 84.0}, "how_its_cells_were_made": "A learned potential (a NEP) cooled 6 melts of about 100 atoms (starting temperature 1200 K) at 0.7 K/ps, under 0.3 GPa, and another, PET-MAD, annealed them. VASP, in r²SCAN+rVV10 without spin, then relaxed each glass's atoms and volume at 0 K. The melts were cooled under a load, which was chosen to bring six trial glasses near their measured densities. So fast a quench leaves more disorder than a real glass has, and the composition may really crystallise or unmix.", "cell": "Number 4 of 5. One cell's values scatter about the glass's.", "atoms_in_the_cell": {"Ga": 16, "Se": 84}, "structure": {"method": "A learned potential's quench, last relaxed in r²SCAN+rVV10 by our DFT code.", "cubic_cell_side_angstrom": 14.291, "positions_angstrom": {"Ga": [[6.29, 11.58, 9.38], [8.2, 1.54, 11.6], [8.15, 5.38, 7.6], [5.74, 8.25, 8.08], [5.83, 4.39, 13.14], [8.63, 3.45, 0.39], [11.47, 8.46, 2.14], [11.55, 11.04, 13.63], [9.13, 5.11, 11.17], [8.46, 8.63, 0.47], [10.64, 8.02, 5.71], [7.78, 10.34, 12.24], [10.08, 12.64, 10.49], [13.21, 13.36, 12.02], [5.98, 3.31, 9.62], [11.58, 6.0, 8.77]], "Se": [[14.04, 10.9, 5.93], [3.87, 0.71, 8.88], [9.86, 4.27, 8.93], [14.1, 9.05, 9.21], [10.44, 3.31, 2.04], [3.38, 4.43, 1.76], [4.48, 6.22, 8.39], [0.08, 10.04, 1.61], [4.2, 11.79, 2.49], [12.77, 8.99, 0.07], [8.57, 10.79, 9.98], [12.82, 12.99, 0.17], [0.96, 11.04, 8.8], [10.66, 12.09, 6.98], [2.09, 8.38, 12.22], [7.51, 2.29, 4.97], [13.19, 2.18, 4.64], [8.09, 7.48, 8.84], [5.71, 11.52, 12.76], [2.16, 2.1, 13.37], [7.33, 1.39, 0.61], [7.51, 1.53, 9.34], [10.33, 7.08, 11.76], [6.16, 8.99, 5.88], [5.84, 4.51, 7.42], [14.25, 4.18, 3.85], [9.38, 9.76, 4.67], [4.64, 7.43, 3.44], [6.85, 0.14, 4.21], [6.71, 5.21, 10.99], [10.71, 5.74, 5.0], [3.15, 6.19, 4.78], [10.48, 0.85, 4.76], [14.17, 1.78, 6.69], [13.13, 8.36, 5.56], [4.88, 9.69, 9.7], [11.04, 10.56, 3.18], [11.49, 0.82, 1.12], [13.92, 2.31, 10.68], [5.67, 13.16, 11.1], [3.94, 6.71, 1.32], [11.93, 4.88, 1.06], [1.61, 1.21, 1.27], [3.73, 2.68, 10.18], [2.0, 11.5, 10.88], [4.3, 12.22, 6.46], [3.51, 4.96, 12.77], [3.9, 7.09, 11.67], [8.38, 5.5, 5.25], [11.05, 13.8, 8.64], [4.04, 9.9, 5.65], [9.32, 13.87, 12.35], [3.83, 1.09, 1.94], [0.36, 3.41, 12.59], [6.04, 1.89, 12.93], [6.25, 9.38, 1.22], [4.09, 4.19, 3.99], [13.18, 5.3, 7.15], [13.96, 3.79, 1.56], [13.34, 7.5, 3.43], [9.43, 14.21, 1.48], [12.37, 12.63, 5.53], [12.03, 1.06, 11.38], [9.23, 10.92, 14.21], [1.55, 7.65, 8.23], [12.47, 6.34, 10.93], [1.4, 11.25, 0.12], [6.47, 12.44, 7.15], [9.62, 7.09, 1.78], [4.59, 13.42, 0.83], [0.73, 5.52, 8.65], [3.08, 9.66, 14.0], [9.09, 1.5, 6.55], [8.98, 13.4, 3.96], [12.06, 11.3, 11.27], [10.33, 8.16, 8.17], [7.06, 5.17, 0.68], [1.26, 11.25, 4.31], [3.56, 1.42, 6.65], [1.18, 13.65, 11.27], [1.6, 0.28, 6.1], [7.46, 8.03, 12.69], [6.33, 10.97, 2.96], [9.75, 3.22, 12.53]]}}, "density": {"method": "The volume that VASP's r²SCAN+rVV10 gave after the learned potential's quench.", "known_error": "It was about 4% under the measured density in 32 chalcogenide glasses and films.", "g_per_cm3": 4.41}, "thermal_conductivity": {"method": "Calculated by the harmonic theory of Allen and Feldman, in r²SCAN+rVV10 without spin, by our plane-wave PAW DFT code. That relaxed the cell's atoms again at its volume, to 0.003 eV/Å, and found its force constants by perturbation theory, at 420 eV and Γ. They were interpolated to 4×4×4 wavevectors. The long-ranged forces of the Born charges are left out in this cell, where the filled and empty levels at that k-point, which may be a defect's, lie within 0.5 eV, and the levels there are smeared by 0.05 eV. A mode's diffusivity sums its couplings to the others by the heat flux, and we gave that sum's delta function a Gaussian's standard deviation of 0.37 meV, which is four spacings of the lower half of the modes. The modes have Bose–Einstein statistics, and the structure is frozen at every temperature. Anharmonicity, the long free paths of sound waves, any electrons' heat and a film's interfaces are left out.", "known_error": "It usually reads low, and it failed its check on changes. For about 35 chalcogenide glasses and films at room temperature, it gave a median of about 0.75 of the measured value, and 0.6 to 1.15 for eight in ten. Most bulk selenides read about 0.7, as did Ge₂Sb₂Te₅, the best-measured film, while one laboratory's films and two Te-rich glasses mostly read high. It followed the changes among bulk Ge–Ga–Se glasses, but among like tellurides it did worse than assuming none. Other temperatures are unchecked, and many such glasses soften or crystallise below 600 K.", "at_300_k_w_per_m_k": 0.142, "along_x_y_and_z_at_300_k_w_per_m_k": [0.14, 0.144, 0.141], "by_temperature_w_per_m_k": {"100 K": 0.13, "150 K": 0.137, "200 K": 0.14, "250 K": 0.141, "300 K": 0.142, "400 K": 0.143, "500 K": 0.143, "600 K": 0.143}}, "notes_on_the_results": {"remarks": ["One melt gave no relaxation. The relaxation stalled."]}, "run_times": ["r²SCAN+rVV10 relaxation, perturbation theory and Allen–Feldman sums in our DFT code (100 atoms): 3,955 s on 16 vCPUs (AMD EPYC)."]}